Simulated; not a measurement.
{"property": "adsorption energy", "adsorbate": "W(CO)6", "adsorbate_name": "hexacarbonyltungsten", "adsorbate_formula": "C6O6W", "surface": "bare monoclinic ZrO₂(-111)", "series": ["Adsorption of the metal carbonyls on bare monoclinic ZrO₂(-111), changing the metal", "Adsorption of compounds of W on bare monoclinic ZrO₂(-111), changing the ligands", "Adsorption of W(CO)6 on bare oxides, changing the oxide", "Adsorption of W(CO)6 on monoclinic ZrO₂(-111), changing how the surface is ended"], "definition": "The energy of the slab with one adsorbate, less those of the relaxed clean slab and the free adsorbate, so that a negative one means binding. It has no zero-point, thermal or spin–orbit term.", "method": "Plane-wave PAW DFT, with a dipole correction and Gaussian smearing of 0.01 eV, extrapolated to none. r²SCAN+rVV10 relaxed the slabs at a cutoff of 570 eV with the Γ point. rev-vdW-DF2, RPBE-D3, HSE06-D3 and ωB97M-V are self-consistent single points on those structures, at 510 eV (570 for ωB97M-V). D3 is the dftd3 library's, with zero damping for RPBE and Becke–Johnson damping for HSE06. The free adsorbate is in a box, at Γ, relaxed from a conformer that the learned potential OrbMol chose. The DFT code's cutoffs are the middle of a smooth edge, and its single points have its search for lower electronic states. The slab's runs have no spin, and that with the adsorbate was tested for a magnetic state.", "slab": "The slab was cut from the bulk crystal, with 3 trilayers, of which the lowest is held. Its back is bare and relaxed. Its cell has 72 O and 36 Zr, and one adsorbate on one side, which is 0.75 per nm².", "search": "The learned potential PET-MAD with D3 and another learned potential proposed poses from 240 starts and 64 further moves. DFT took a few steps in 10 trials, and went on to relax 4. The search was for the whole molecule, and didn't look for its reactions, whose products may lie much lower. Starts were put in contact, so a barrier may lie between the gas and a structure here.", "known_errors": "Against 25 measured energies of small molecules on bare MgO, TiO₂ and ZnO, r²SCAN+rVV10 passed our check. It missed them by 0.12 eV on average (20% of their mean), always binding too strongly, and changes between like cases by 0.08 eV (23%). The other methods' errors in the energies were 9% in rev-vdW-DF2, 17% in RPBE-D3, 24% in HSE06-D3 and 19% in ωB97M-V. None of those adsorbates had W, so this case counts as unchecked. In 76 adsorptions of molecules on silicon and, less often, its oxide and nitride, mostly weak ones, the mean differences from our values corrected to CCSD(T) were 8% (0.05 eV) for r²SCAN+rVV10, 10% for rev-vdW-DF2, 12% for ωB97M-V, 15% for RPBE-D3 and 17% for HSE06-D3. In 70 random cases, two searches that were at least as thorough as this one differed by over 0.05 eV in five (by up to 1.2 eV, or about 50%), and in a sixth only one of them found a minimum with the molecule whole. So a lower structure is missed in a few per cent or more. In 25 cases, 1.3 to 2 times the area moved the energy by 0.02 eV on average (1%), and 0.19 at most. In 27 cases on nine crystalline faces, a slab half as thick again moved it by 0.01 eV on average (1%) and 0.08 at most, but on rutile TiO₂(110) the thickness moved it by up to 0.3 eV (12%).", "adsorption_energy_eV": {"r²SCAN+rVV10": -1.47, "rev-vdW-DF2": -1.04, "RPBE-D3": -0.57, "HSE06-D3": -1.65, "ωB97M-V": -1.39}, "agreement": "The 5 functionals agree on the sign. They span 1.08 eV, or 73% of r²SCAN+rVV10's value.", "log10_of_the_desorption_rate_per_s": {"about": "Only an estimate, which takes the binding energy for the barrier. Its prefactor of 1e16 per second is assumed, and could be off by two or three powers of ten. Each 0.1 eV of error in the energy is about another, and r²SCAN+rVV10 mostly binds too strongly, so the true rate is probably higher, and may lie outside the range. A reaction may come first.", "150 °C": {"r²SCAN+rVV10": -2, "range_over_the_functionals": [-4, 9]}, "300 °C": {"r²SCAN+rVV10": 3, "range_over_the_functionals": [1, 11]}}, "in_r²SCAN+rVV10": {"geometry": {"about": "A bond here is a distance within 0.4 Å of the sum of two covalent radii, or 0.3 Å with H.", "binding": "3 of its O are each bonded to 1 Zr of the surface; 1 of its C is bonded to 1 O of the surface.", "bonds_to_the_surface": {"adsorbate O (which had bonds to 1 C) to surface Zr (which had bonds to 6 O)": {"ang": [2.2, 2.43, 2.46], "bond_index_ICOBI": [0.47, 0.2, 0.21]}, "adsorbate C (which had bonds to 1 O and 1 W) to surface O (which had bonds to 2 Zr)": {"ang": [1.32], "bond_index_ICOBI": [1.19]}}, "height_of_its_lowest_O_over_the_outermost_O_ang": 1.01, "its_most_changed_bonds_free_and_adsorbed_ang": {"W–C": [[2.048, 2.218], [2.048, 1.976], [2.048, 1.977], [2.048, 2.092]], "C–O": [[1.142, 1.274], [1.142, 1.177], [1.142, 1.175], [1.142, 1.137]]}, "angles_free_and_adsorbed_deg": {"at its bonded C": [[179.9], [124.9]]}, "largest_move_in_the_slab_but_for_H_ang": {"O": 0.24}, "shortest_distance_to_its_periodic_images_ang": 6.47}, "parts_of_the_energy_eV": {"straining_the_slab": 1.63, "straining_the_adsorbate": 2.2, "between_its_periodic_images_without_the_slab": 0.0, "joining_the_two_in_those_shapes": -5.3}, "rVV10's_term_within_the_whole_eV": -0.63, "bader_charges_e": {"net_on_the_adsorbate's_atoms": -0.2, "at_its_closest_bonds_before_and_after": {"adsorbate C (which had bonds to 1 O and 1 W)": [0.9, 1.24], "surface O (which had bonds to 2 Zr)": [-1.21, -1.31], "adsorbate O (which had bonds to 1 C)": [-1.17, -1.25], "surface Zr (which had bonds to 6 O)": [2.65, 2.69]}}, "dipole_of_the_free_adsorbate_debye": 0.0, "shift_of_the_vacuum_level_on_adsorption_eV": 0.56, "other_relaxed_structures": [{"binding": "1 of its O is bonded to 2 Zr of the surface; 1 of its C is bonded to 1 O of the surface; 1 of its O is bonded to 1 Zr of the surface; 1 of its C is bonded to 1 Zr of the surface. Within the slab 2 Zr–O bonds opened and 1 Zr–O bond formed.", "closest_bonds": ["adsorbate O (which had bonds to 1 C) to surface Zr (which had bonds to 7 O), 2.19 Å", "adsorbate C (which had bonds to 1 O and 1 W) to surface O (which had bonds to 2 Zr), 1.26 Å"], "energy_from_the_same_zero_eV": -1.37}], "structure": {"about": "In Å, from the slab's nearest atom, with z along the outward normal.", "cell_ang": [[11.97, 0.0, 0.0], [-4.981, 11.115, 0.0], [0.0, 0.0, 30.0]], "adsorbate": ["W 1.25 1.02 2.70", "C -0.40 1.43 3.92", "O -1.25 1.68 4.63", "C -0.28 0.60 1.14", "O -1.49 1.00 1.18", "C 1.17 -1.02 2.89", "O 1.13 -2.16 2.80", "C 1.28 2.75 1.74", "O 1.33 3.62 0.94", "C 2.37 1.50 4.33", "O 2.98 1.79 5.26", "C 2.97 0.76 1.76", "O 4.02 0.69 1.25"], "nearest_atoms_of_the_slab": ["O 0.00 0.00 0.00", "Zr -1.87 0.96 -0.98", "Zr 3.97 0.65 -1.18", "Zr 1.47 3.13 -1.46", "O 2.75 -0.98 -0.61", "O 3.42 2.72 -0.73", "O 0.29 4.93 -1.36", "O -2.93 2.83 -0.59", "O -0.49 2.54 -1.12", "O -2.96 -1.00 -0.65", "O 5.23 -1.13 -0.98", "O 5.99 1.22 -1.30", "Zr 0.98 -0.91 -1.67", "O 2.68 4.71 -2.23", "O -0.81 0.04 -2.51", "Zr -1.71 4.36 -1.29", "O -0.30 -2.46 -1.18", "O 1.90 1.09 -2.01", "Zr 1.55 6.59 -1.54", "O 3.43 6.52 -0.56"]}}, "orbital_levels_from_the_vacuum_eV": {"about": "A thin slab's edges differ from a thick crystal's, and may be those of either face. An empty level within 1.2 eV of the vacuum is left out.", "r²SCAN+rVV10": {"clean_slab_over_the_whole_zone": {"highest_filled": -6.85, "lowest_empty": -2.74}, "free_adsorbate": {"highest_filled": -6.6, "lowest_empty": -2.74}, "with_the_adsorbate_on_the_mesh": {"highest_filled": -6.21, "lowest_empty": -3.27, "shares_of_those_on_the_adsorbate": [0.96, 0.05]}}, "HSE06": {"clean_slab_over_the_whole_zone": {"highest_filled": -7.54, "lowest_empty": -2.34}, "free_adsorbate": {"highest_filled": -6.92, "lowest_empty": -2.38}, "with_the_adsorbate_on_the_mesh": {"highest_filled": -6.54, "lowest_empty": -2.88, "shares_of_those_on_the_adsorbate": [0.97, 0.07]}}}, "runs_below": "They are those on the slab with its adsorbate, and any that ran out of memory. The references' had like inputs, and are left out with their warnings. The first steps were stopped after six on purpose, which the DFT code can call a failure.", "run_times": ["relaxations with a learned potential, and not DFT (121 atoms): 43 s on one shared H100.", "search for poses with the learned potential PET-MAD-S 1.6.0 and D3 (121 atoms): 2,120 s on 16 vCPUs (AMD EPYC).", "r²SCAN+rVV10 first steps from several poses in the DFT code, 3 runs (121 atoms): 285 to 736 s each on 8 vCPUs (AMD EPYC, Intel Xeon).", "r²SCAN+rVV10 relaxation, 4 runs (121 atoms): 195 to 480 s each on 8 vCPUs (AMD EPYC).", "r²SCAN+rVV10 single point, 3 runs (121 atoms): 233 to 363 s each on 8 vCPUs (AMD EPYC).", "rev-vdW-DF2 and RPBE single points (121 atoms): 68 s on 8 vCPUs (AMD EPYC).", "HSE06 single point (121 atoms): 15 s on one H200.", "ωB97M-V single point (121 atoms): 28 s on one H200."]}